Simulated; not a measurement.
{"formula": "NbIrZn", "space_group": "P-62m", "property": "Mössbauer parameters", "of": {"nucleus": "193Ir"}, "method": {"name": "r²SCAN", "program": "dft", "known_error": "These runs use's own PAW data, which differ from the ground state's."}, "notes": ["Spin–orbit coupling is left out, which can move the gradients at and beside Ir. In our tests it moved some heavy elements' by next to nothing, and Bi's in Bi₂Se₃ by over half."], "structure": {"cell": {"a": 7.402, "c": 2.889}, "sites": [["Nb", "3f", 0.3674, 0, 0], ["Ir", "1a", 0, 0, 0], ["Ir", "2d", "1/3", "2/3", 0.5], ["Zn", "3g", 0.7054, 0, 0.5]], "relaxed_in": "r²SCAN", "starting_structure": "a calculated one from the Alexandria database"}, "values": {"sites": {"Ir1": {"isomer_shift_mm_per_s": 0.17, "quadrupole_splitting_mm_per_s": 2.11, "Vzz_1e21_V_per_m2": 13.7, "asymmetry": 0, "Vzz_axis": "along c (towards a neighbouring Ir)"}, "Ir2": {"isomer_shift_mm_per_s": 1.18, "quadrupole_splitting_mm_per_s": 0.4, "Vzz_1e21_V_per_m2": 2.58, "asymmetry": 0, "Vzz_axis": "along c (towards a neighbouring Ir)"}}, "mean_isomer_shift_mm_per_s": 0.84}, "ground_state": {"method": "r²SCAN", "program": "dft", "energy_above_hull_meV_per_atom": 0, "magnetic_order": "none"}, "notes_on_the_results": {"notes": ["The parameters are for atoms at rest. Velocities are for the γ ray of 73 keV. The splitting has the sign of eQVzz, for the ground level's tabulated quadrupole moment Q of +751 mb (Stone, IAEA, INDC(NDS)-0833, 2021). A site's number counts its element's sites in the structure's order.", "By Löwdin's projections in the DFT code, Ir1's d orbitals hold 8.21 electrons, and dxy + dx²−y² − (dxz + dyz)/2 − dz² is +0.01, with z along the axis of Vzz; Ir2's d orbitals hold 8.02 electrons, and dxy + dx²−y² − (dxz + dyz)/2 − dz² is +0.11, with z along the axis of Vzz. These counts move charge from anions to cations, so they compare only between sites with like neighbours, and to about 0.03 electron. A positive imbalance makes Vzz more positive, but uneven p orbitals, which aren't counted, often outweigh it.", "The isomer shift is against Ir metal, from the density at the nucleus by a straight line that is fitted to the measured shifts of 7 sites. So few sites make the known error itself unsure, and five of them are complex ions, which we calculated in salts of our own choice."]}, "run_times": {"this_property": ["r²SCAN single point with electric field gradients (9 atoms, 3,388 k-points): 47 s on 4 vCPUs (Intel Xeon).", "r²SCAN single point with electric field gradients on a coarser k-mesh as a check (9 atoms, 1,782 k-points): 45 s on 4 vCPUs (Intel Xeon).", "r²SCAN single point (9 atoms, 833 k-points): 36 s on 4 vCPUs (AMD EPYC).", "Together these used 8.5 vCPU-minutes."]}}